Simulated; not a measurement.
{"material": "amorphous SiO₂/largely crystalline HfO₂ with an oxide layer of 75% Lu and 25% La", "family": "dipole layers between amorphous silica and largely crystalline hafnia", "design": {"dopant": "La", "codopant": "Lu", "share": 75}, "added_cations_1e14_per_cm2": {"La": 1.81, "Lu": 5.44}, "method": "Learned potentials made this structure. NEP89 quenched the two films, and PET-MAD relaxed them, and then, with every mass set to 25 u, melted the middle of the stack at 5000 K, held it at 3200 K for 4.5 ps, cooled it to 1400 K in 9 ps and then to 100 K, and relaxed it. r²SCAN at 500 eV (PAW, Γ point, dipole correction) then relaxed it for up to 12 steps, towards 0.12 eV/Å. Atoms tagged 0 stayed where the potentials put them, and those tagged 2 moved as one body. The undoped stacks' and crystalline oxides' values were calculated beforehand in the DFT code, with the same PAW files. A threshold shift is the vacuum step of a blank, which is the same stack with a layer of HfO₂, less this stack's.", "check_against_measurements": "This method missed its check: for six elements, differences between mean shifts were 0.32 V off, where 0.25 was allowed and predicting no change gives 0.44. That supports a large change's direction, and not its size. The other quantities are unchecked. No measured shift was compared for Lu.", "limits": "There is no silicon channel, gate metal or fixed charge, and the layer was put at the interface by hand. The potentials have no explicit long-range electrostatics. PET-MAD's energies favour large dipoles more than r²SCAN's do, so it probably exaggerates differences between layers. The slab's free faces can set its gap. The melt's height is fixed by an assumed volume for each oxide, which the added thickness mostly repeats.", "note": "This is one small glass. Its step scatters from glass to glass by 0.6 to 1.2 V, depending on the layer, so only the mean of many is a prediction. A state's shares are as the DFT code divides it among the atoms, and another division would give other shares.", "zero_of_the_shifts": "The blank only adds HfO₂ to HfO₂, which should shift nothing, yet its vacuum step lies 0.26 ± 0.05 V from that of the stack with no layer, for an unknown cause. So the zero of these shifts is unsure by about that much, and those from the blank were mostly more negative than the measured ones.", "threshold_shift_of_all_cells_V": {"mean": -0.294, "standard_error": 0.073, "cells": 128, "mean_from_the_stack_with_no_layer": -0.029}, "r2SCAN": {"vacuum_step_hafnia_less_silica_eV": -1.959, "slab_gap_eV": 3.664, "highest_filled_state_shares": {"Si": 0.02, "O": 0.73, "Hf": 0.0, "La": 0.0, "Lu": 0.24}, "lowest_empty_state_shares": {"Si": 0.0, "O": 0.4, "Hf": 0.6, "La": 0.0, "Lu": 0.0}, "threshold_shift_V": 0.587, "largest_force_left_eV_per_angstrom": 0.107, "dopants": {"La": {"effective_coordination_number": 4.78, "oxygen_bond_angstrom": 2.436, "share_of_its_oxygens_on_Si": 0.58, "share_of_its_oxygens_on_Hf": 0.42}, "Lu": {"effective_coordination_number": 5.03, "oxygen_bond_angstrom": 2.183, "share_of_its_oxygens_on_Si": 0.59, "share_of_its_oxygens_on_Hf": 0.41}}, "Si_O_Si_bridges": 40, "oxygens_on_one_Si": 16, "O_O_bonds": 0}, "structure_from_the_learned_potentials": {"cell_angstrom": [10.5, 10.5, 29.0], "elements": "Si Si Si O Si O Si O O O O Si Si Si Si O O Si O Si Si O O Si O Si O O Si O O Si O Si O Si Si O Si Si Si O O O O O O O O Si O O O O Si O O O O O O O O O O O O O O O O O O Hf Hf O O O O O O O O O Hf O O O O O O O O Hf O O O Hf O Hf O O Hf O Hf Hf Hf O O O Hf O O Hf Hf O O Hf O O Hf Hf O O O Hf Hf O O Hf Hf O Hf O O O O Hf Hf O O Hf O O O O La La Lu O Lu Lu O O O O Lu O O Lu Lu O O O", "tags": "10111100011101110101110110100110100001000111000001010100100100000101011121111211211122212221211122121122112222222211222211212111121121211212122111111111111111111111", "positions_angstrom": [[2.838, 6.007, 11.322], [4.583, 10.281, 6.091], [5.678, 6.905, 11.15], [0.677, 0.424, 11.189], [6.272, 0.18, 15.475], [8.171, 3.97, 10.129], [7.96, 3.932, 8.477], [3.571, 0.845, 5.333], [2.392, 4.998, 7.595], [4.017, 5.169, 16.185], [5.739, 7.064, 9.543], [7.818, 0.94, 12.91], [2.43, 1.911, 5.85], [2.309, 0.505, 11.278], [2.254, 3.302, 12.816], [2.975, 0.74, 9.811], [4.439, 0.126, 7.694], [7.882, 5.637, 14.299], [9.932, 1.533, 7.349], [8.048, 5.276, 11.152], [9.738, 10.308, 10.784], [4.241, 6.661, 11.875], [4.771, 2.489, 8.872], [10.219, 7.598, 14.959], [0.743, 3.475, 13.22], [3.667, 1.329, 8.496], [3.076, 6.144, 9.716], [2.744, 3.464, 5.422], [8.448, 7.494, 6.648], [1.603, 6.722, 11.959], [1.244, 7.074, 15.0], [3.612, 7.319, 6.378], [7.806, 4.315, 15.237], [7.721, 10.218, 5.909], [0.664, 5.128, 5.729], [2.115, 6.365, 8.426], [6.062, 6.389, 8.117], [6.398, 5.387, 11.256], [2.249, 4.91, 5.97], [8.604, 1.15, 8.203], [9.87, 1.815, 5.746], [3.225, 3.332, 14.108], [9.989, 8.792, 10.255], [8.786, 6.472, 10.325], [9.361, 3.34, 5.408], [0.924, 1.578, 5.281], [7.606, 2.42, 8.018], [9.434, 7.773, 7.926], [8.337, 8.736, 5.607], [9.838, 7.39, 9.449], [4.711, 6.505, 7.256], [2.937, 4.385, 11.707], [7.852, 10.403, 7.522], [8.701, 10.369, 12.028], [9.651, 4.77, 6.152], [9.295, 4.494, 7.724], [0.678, 6.538, 9.164], [6.132, 10.405, 5.564], [3.072, 6.178, 5.322], [6.574, 6.548, 14.526], [4.128, 8.732, 5.792], [7.008, 7.414, 7.342], [8.808, 6.131, 5.817], [6.715, 4.896, 8.106], [2.352, 7.602, 7.388], [2.942, 9.726, 11.934], [8.712, 0.802, 5.166], [6.615, 1.664, 12.148], [2.51, 1.845, 7.477], [9.044, 0.779, 9.684], [6.366, 8.062, 11.974], [8.397, 5.186, 12.743], [8.706, 1.657, 23.76], [3.274, 6.882, 19.636], [8.817, 0.042, 19.679], [3.664, 8.31, 14.522], [1.91, 6.727, 17.991], [8.675, 3.408, 21.806], [10.236, 1.673, 16.059], [7.514, 1.921, 19.36], [1.021, 8.643, 23.834], [4.653, 8.594, 20.111], [7.016, 10.072, 18.952], [9.891, 1.673, 20.247], [4.83, 5.145, 22.29], [8.709, 8.649, 23.77], [8.673, 10.396, 21.814], [2.1, 5.181, 19.971], [5.95, 3.398, 21.994], [3.46, 1.65, 23.772], [8.678, 6.907, 21.805], [2.2, 3.584, 18.13], [0.705, 6.902, 22.005], [3.518, 3.519, 19.669], [4.944, 3.259, 18.126], [9.212, 6.348, 14.922], [3.461, 8.64, 23.76], [7.419, 6.898, 23.387], [2.061, 1.338, 19.381], [10.086, 5.153, 22.292], [4.597, 1.637, 20.17], [2.012, 8.682, 19.667], [7.414, 3.403, 23.387], [3.426, 6.879, 21.812], [8.578, 6.719, 19.598], [3.21, 10.322, 19.732], [10.086, 8.648, 22.303], [3.42, 10.402, 21.816], [3.421, 3.39, 21.807], [3.459, 5.136, 23.767], [10.086, 1.651, 22.299], [1.019, 1.651, 23.829], [1.016, 5.151, 23.824], [7.417, 10.4, 23.395], [5.751, 8.708, 18.187], [10.046, 3.39, 18.213], [0.698, 3.401, 22.008], [2.17, 10.396, 23.404], [6.27, 8.646, 23.818], [0.699, 10.398, 22.021], [8.743, 3.417, 19.737], [2.748, 3.657, 16.017], [6.265, 5.149, 23.816], [8.938, 1.79, 13.69], [8.706, 5.157, 23.757], [0.765, 5.09, 18.431], [5.83, 1.468, 18.423], [6.187, 9.176, 16.189], [6.562, 1.336, 16.534], [2.169, 6.893, 23.397], [0.588, 8.53, 18.017], [10.304, 10.468, 18.26], [4.829, 1.65, 22.296], [9.94, 6.725, 18.151], [6.267, 1.656, 23.819], [4.935, 0.258, 14.609], [7.148, 7.315, 18.363], [4.837, 8.644, 22.294], [0.8, 1.787, 17.795], [5.945, 10.4, 22.01], [2.159, 9.105, 16.944], [2.17, 3.397, 23.395], [5.951, 6.895, 21.996], [4.598, 5.203, 20.1], [9.956, 8.674, 16.193], [7.382, 10.398, 14.231], [5.104, 2.919, 11.031], [6.124, 5.23, 17.21], [3.003, 7.102, 16.147], [1.434, 10.394, 14.234], [1.824, 8.435, 13.183], [3.024, 10.432, 15.498], [9.931, 5.155, 20.179], [10.112, 8.53, 13.644], [9.537, 8.623, 20.015], [4.473, 7.142, 17.909], [9.853, 3.41, 14.849], [2.743, 1.938, 11.993], [2.416, 1.696, 16.51], [9.944, 10.499, 14.727], [5.689, 8.405, 13.922], [7.556, 4.909, 19.143], [4.466, 10.428, 18.095], [0.951, 4.436, 16.144]]}, "structure_after_r2SCAN": {"cell_angstrom": [10.5, 10.5, 29.0], "elements": "Si Si Si O Si O Si O O O O Si Si Si Si O O Si O Si Si O O Si O Si O O Si O O Si O Si O Si Si O Si Si Si O O O O O O O O Si O O O O Si O O O O O O O O O O O O O O O O O O Hf Hf O O O O O O O O O Hf O O O O O O O O Hf O O O Hf O Hf O O Hf O Hf Hf Hf O O O Hf O O Hf Hf O O Hf O O Hf Hf O O O Hf Hf O O Hf Hf O Hf O O O O Hf Hf O O Hf O O O O La La Lu O Lu Lu O O O O Lu O O Lu Lu O O O", "tags": "10111100011101110101110110100110100001000111000001010100100100000101011121111211211122212221211122121122112222222211222211212111121121211212122111111111111111111111", "positions_angstrom": [[2.941, 5.913, 11.258], [4.583, 10.281, 6.091], [5.759, 6.856, 11.154], [0.781, 0.421, 11.194], [6.648, 0.2, 15.408], [8.215, 3.956, 10.119], [7.96, 3.932, 8.477], [3.571, 0.845, 5.333], [2.392, 4.998, 7.595], [4.417, 5.151, 16.046], [5.761, 7.018, 9.558], [8.085, 0.987, 12.875], [2.43, 1.911, 5.85], [2.415, 0.434, 11.22], [2.52, 3.221, 12.711], [2.915, 0.69, 9.722], [4.439, 0.126, 7.694], [8.207, 5.636, 14.26], [9.932, 1.533, 7.349], [8.154, 5.269, 11.135], [9.862, 10.31, 10.732], [4.325, 6.578, 11.856], [4.771, 2.489, 8.872], [10.556, 7.576, 14.903], [1.041, 3.4, 13.21], [3.667, 1.329, 8.496], [3.125, 6.178, 9.674], [2.744, 3.464, 5.422], [8.448, 7.494, 6.648], [1.712, 6.569, 11.971], [1.592, 7.086, 14.986], [3.612, 7.319, 6.378], [8.114, 4.325, 15.215], [7.721, 10.218, 5.909], [0.664, 5.128, 5.729], [2.115, 6.365, 8.426], [6.062, 6.389, 8.117], [6.512, 5.365, 11.294], [2.249, 4.91, 5.97], [8.604, 1.15, 8.203], [9.87, 1.815, 5.746], [3.606, 3.34, 13.91], [10.088, 8.799, 10.205], [8.817, 6.486, 10.297], [9.361, 3.34, 5.408], [0.924, 1.578, 5.281], [7.606, 2.42, 8.018], [9.434, 7.773, 7.926], [8.337, 8.736, 5.607], [9.875, 7.396, 9.428], [4.711, 6.505, 7.256], [3.089, 4.277, 11.531], [7.852, 10.403, 7.522], [8.881, 10.352, 12.012], [9.651, 4.77, 6.152], [9.295, 4.494, 7.724], [0.689, 6.509, 9.17], [6.132, 10.405, 5.564], [3.072, 6.178, 5.322], [6.935, 6.586, 14.52], [4.128, 8.732, 5.792], [7.008, 7.414, 7.342], [8.808, 6.131, 5.817], [6.715, 4.896, 8.106], [2.352, 7.602, 7.388], [3.082, 9.602, 11.726], [8.712, 0.802, 5.166], [6.864, 1.706, 12.15], [2.51, 1.845, 7.477], [9.096, 0.777, 9.674], [6.5, 8.018, 11.918], [8.606, 5.172, 12.694], [9.233, 1.653, 23.591], [3.748, 6.871, 19.489], [9.31, 0.044, 19.521], [4.026, 8.32, 14.401], [2.359, 6.734, 17.883], [9.202, 3.403, 21.636], [10.651, 1.621, 15.944], [8.024, 1.891, 19.232], [1.548, 8.639, 23.664], [5.148, 8.589, 19.964], [7.498, 10.06, 18.819], [10.413, 1.674, 20.076], [5.357, 5.141, 22.121], [9.236, 8.645, 23.6], [9.2, 10.392, 21.644], [2.6, 5.155, 19.816], [6.477, 3.394, 21.824], [3.987, 1.645, 23.603], [9.206, 6.903, 21.635], [2.668, 3.569, 17.964], [1.232, 6.897, 21.835], [3.997, 3.494, 19.493], [5.416, 3.229, 17.983], [9.58, 6.294, 14.855], [3.988, 8.636, 23.591], [7.946, 6.894, 23.217], [2.579, 1.366, 19.237], [10.613, 5.149, 22.122], [5.104, 1.629, 20.031], [2.496, 8.677, 19.543], [7.941, 3.398, 23.217], [3.954, 6.874, 21.643], [9.061, 6.698, 19.425], [3.68, 10.314, 19.577], [10.613, 8.644, 22.134], [3.947, 10.398, 21.646], [3.948, 3.385, 21.637], [3.986, 5.132, 23.597], [10.613, 1.646, 22.129], [1.546, 1.647, 23.659], [1.543, 5.147, 23.655], [7.944, 10.396, 23.225], [6.22, 8.697, 18.073], [10.507, 3.381, 18.031], [1.225, 3.396, 21.838], [2.698, 10.392, 23.234], [6.797, 8.642, 23.648], [1.226, 10.394, 21.851], [9.234, 3.406, 19.57], [3.166, 3.644, 15.831], [6.792, 5.145, 23.646], [9.224, 1.833, 13.626], [9.233, 5.153, 23.588], [1.247, 5.071, 18.271], [6.318, 1.447, 18.316], [6.603, 9.195, 16.101], [7.02, 1.361, 16.425], [2.696, 6.888, 23.228], [1.017, 8.514, 17.887], [10.804, 10.463, 18.134], [5.356, 1.646, 22.127], [10.39, 6.687, 17.971], [6.794, 1.651, 23.65], [5.3, 0.292, 14.562], [7.602, 7.296, 18.241], [5.364, 8.64, 22.124], [1.261, 1.777, 17.65], [6.472, 10.395, 21.84], [2.589, 9.11, 16.838], [2.697, 3.392, 23.226], [6.478, 6.891, 21.826], [5.1, 5.193, 19.925], [10.315, 8.682, 16.111], [7.72, 10.405, 14.164], [5.314, 2.908, 10.989], [6.542, 5.223, 17.096], [3.43, 7.086, 16.029], [1.774, 10.338, 14.081], [2.141, 8.327, 13.085], [3.368, 10.4, 15.341], [10.439, 5.137, 20.014], [10.424, 8.471, 13.567], [10.042, 8.605, 19.835], [4.92, 7.147, 17.756], [10.185, 3.397, 14.834], [2.953, 1.813, 11.965], [2.843, 1.685, 16.347], [10.286, 10.484, 14.558], [6.066, 8.45, 13.889], [8.055, 4.893, 18.993], [4.939, 10.426, 17.965], [1.388, 4.428, 16.01]]}, "run_times": ["melt and quench of 2 cells with the learned potential PET-MAD, 64 runs (164 atoms): 2,063 to 4,478 s each on 4 vCPUs (AMD EPYC, Intel Xeon).", "r²SCAN relaxation, 128 runs (164 atoms): 134 to 1,118 s each on 16 vCPUs (AMD EPYC, Intel Xeon).", "HSE06 single point, 4 runs (164 atoms): 460 to 933 s each on 16 vCPUs (AMD EPYC, Intel Xeon)."]}